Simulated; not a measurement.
{"formula": "Lu2MoO6", "space_group": "C2/c", "property": "effective masses", "method": {"name": "r²SCAN without spin–orbit coupling or phonons, as the bare bands' conductivity masses, averaged over each edge's carriers at 300 K", "program": "The DFT code and BoltzTraP2 26.3.1"}, "notes": ["A carrier's mass is the harmonic mean over directions.", "The distance to the next band is the least at one k-point, among the states within 0.1 eV of the edge.", "r²SCAN puts lutetium's filled 4f level too high, so it may form the valence top here or mix into it, where a real crystal's doesn't.", "Values are capped at 50 mₑ. A heavier mass is only rough, and the interpolation's noise can make it far too light.", "Coordinates of k are in the reciprocal axes of the conventional cell.", "The remaining notes are on the crystal's structure and ground state.", "The gap in r²SCAN is typically 20 to 30% too narrow, by our tests."], "caution": "Some of these results are doubtful; see the notes after them.", "values": {"electron_mass_mₑ": 8.6, "electron_masses_by_direction_mₑ": {"at 2° from c": 3.1, "at 2° from the normal to the bc plane": "over 50", "along b": "over 50"}, "electron_density_of_states_mass_mₑ": 8.4, "effective_density_of_conduction_states_at_300_K_per_cm3": 6.1e+20, "conduction_bottom_at": "zone-boundary point k = (1, 0, 0)", "distance_to_the_next_conduction_band_eV": 0.0, "hole_mass_mₑ": 2.6, "hole_masses_by_direction_mₑ": {"along c": 0.86, "normal to the bc plane": "over 50", "along b": "over 50"}, "hole_density_of_states_mass_mₑ": 6.9, "effective_density_of_valence_states_at_300_K_per_cm3": 4.5e+20, "valence_top_at": "Γ", "distance_to_the_next_valence_band_eV": 0.2}, "structure": {"cell": {"a": 16.21, "b": 10.865, "c": 5.258, "beta": 108.73}, "sites": [["Lu", "4e", 0, 0.1055, 0.25], ["Lu", "4e", 0, 0.638, 0.25], ["Lu", "8f", 0.1663, 0.1164, 0.8761], ["Mo", "8f", 0.1553, 0.3616, 0.4375], ["O", "8f", 0.0706, 0.2338, 0.58], ["O", "8f", 0.0795, 0.4705, 0.487], ["O", "8f", 0.0913, 0.0207, 0.0793], ["O", "8f", 0.1065, 0.2809, 0.1261], ["O", "8f", 0.2281, 0.2961, 0.7456], ["O", "8f", 0.2384, 0.4493, 0.3623]], "relaxed_in": "r²SCAN", "starting_structure": "a calculated one from the Materials Project"}, "ground_state": {"method": "r²SCAN", "program": "dft", "energy_above_hull_meV_per_atom": 0, "magnetic_order": "none"}, "notes_on_the_results": {"notes": ["Electrons, whose edge lies at the zone-boundary point k = (1, 0, 0): 3.13 mₑ at 2° from c, 59 at 2° from the normal to the bc plane and 91 along b, with a harmonic mean of 8.63. Their density-of-states mass, with all bands and valleys, is 8.41 mₑ. At the edge's own wavevector, the next band lies 0.13 eV higher. Among the states within 0.1 eV of the edge, that vertical distance falls to zero.", "The valence band comes within 0.02 eV of its top at the zone-boundary point k = (1, 0, 0) too.", "Holes, whose edge lies at Γ: 0.86 mₑ along c, 430 normal to the bc plane and 730 along b, with a harmonic mean of 2.56. Their band comes within 0.02 eV of that edge at the zone-boundary point k = (1, 0, 0), where the gap counts as direct. Their density-of-states mass, with all bands and valleys, is 6.85 mₑ. At the edge's own wavevector, the next band lies 0.22 eV lower. Among the states within 0.1 eV of the edge, that vertical distance falls to about 0.20 eV.", "The remaining notes are on the crystal's structure and ground state.", "Learned potentials relaxed some other structures of this formula and put them higher, and DFT didn't calculate them, so one may still be lower."], "on_the_method": {"known_error": "We have no test on bands as narrow as its electrons', whose masses depend strongly on the functional, and whose real carriers often hop as small polarons, while in our tests the holes' masses of nine semiconductors were 13% off HSE06's."}}, "run_times": {"this_property": ["r²SCAN single point with band energies, 5 runs (36 atoms, 30 k-points): from 15 s (bands at 42 k-points) to 1.7 min (bands at 320 k-points) on 16 vCPUs (AMD EPYC), summing to 6.2 min.", "BoltzTraP2, band interpolation and Boltzmann transport (36 atoms, 7 bands, 550 irreducible k-points): 5 s on 4 vCPUs (AMD EPYC).", "Together these used 99 vCPU-minutes."]}}